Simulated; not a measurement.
{"material": "amorphous Si₅₀B₃₀P₂₀ oxide", "nominal_atomic_percent": {"B": 10.17, "O": 66.1, "P": 6.78, "Si": 16.95}, "how_its_cells_were_made": "The learned potential PET-MAD-S 1.6 cooled 6 melts of about 100 atoms (starting temperature 4200 to 4500 K) at 120 K/ps, with its pressure corrected to DFT's, to 45% of their starting temperature, and then to 300 K in a few ps. VASP, in r²SCAN+rVV10 without spin, then relaxed each glass's atoms and volume at 0 K. Springs kept the hot anions from pairing. So fast a quench leaves more disorder than a real glass has, and the composition may really crystallise or unmix.", "cells": 6, "density": {"method": "The volume that VASP's r²SCAN+rVV10 gave after the learned potential's quench.", "known_error": "It was 4% from the measured density (root mean square) in 45 oxide glasses and dense films.", "g_per_cm3": 2.26}, "thermal_conductivity": {"method": "Calculated by the harmonic theory of Allen and Feldman, in r²SCAN+rVV10 without spin, by our plane-wave PAW DFT code. That relaxed each cell's atoms again at its volume, to 0.003 eV/Å, and found its force constants by perturbation theory, at 500 eV and Γ. They were interpolated to 4×4×4 wavevectors, with the long-ranged forces of the Born charges. A mode's diffusivity sums its couplings to the others by the heat flux, and we gave that sum's delta function a Gaussian's standard deviation of 1.6 to 1.7 meV, which is four spacings of the lower half of the modes. The modes have Bose–Einstein statistics, and the structure is frozen at every temperature. Anharmonicity, the long free paths of sound waves, any electrons' heat and a film's interfaces are left out.", "known_error": "It usually reads low, and it failed its check on films. For about 55 bulk oxide glasses at room temperature, it gave a median 0.8 of the measured value, and 0.65 to 1.1 for eight in ten. About a quarter of those were measured as diffusivities, which we multiplied by our own heat capacities. For 19 oxide and nitride films the median was 0.8 too, but that range was 0.5 to 1.6, and it predicted the changes between one laboratory's films no better than assuming none. In–Zn and In–Ga–Zn oxides read 0.45 to 0.75, and no oxide of Hf or Zr could be checked. Other temperatures are nearly unchecked, and the cold values can be much lower still, as Si₃N₄'s was at 100 K.", "numerical_tests": "In tests on three to fourteen oxide cells each, other k-points, a higher cutoff or HSE06 moved the value at 300 K by under 2%. Twice the atoms moved Al₂O₃'s by 2%, and SiO₂'s by −1 ± 8%. VASP's force constants, with our own sum, agreed within 3% in two cells.", "cautions": ["Some of these results are doubtful; see the notes after them."], "at_300_k_w_per_m_k": 0.787, "its_standard_error_over_the_cells": 0.02, "by_cell_at_300_k_w_per_m_k": {"1": 0.774, "2": 0.873, "3": 0.776, "4": 0.781, "5": 0.76, "6": 0.755}, "thermal_diffusivity_at_300_k_mm2_per_s": 0.459, "by_temperature_w_per_m_k": {"100 K": 0.394, "150 K": 0.54, "200 K": 0.646, "250 K": 0.725, "300 K": 0.787, "400 K": 0.874, "500 K": 0.932, "600 K": 0.971}, "notes_on_the_results": {"cautions": ["In cell 2, some interpolated modes away from Γ are imaginary, and are left out."]}}, "minimum_thermal_conductivity": {"method": "Cahill and Pohl's formula, for comparison, with the speeds of sound from Voigt's averages of VASP's r²SCAN+rVV10 elastic constants. For those a learned potential proposed how the ions follow a strain.", "known_error": "For about 75 oxides and nitrides, the value at 300 K was a median 1.0 times the measured one, and 0.7 to 1.6 for eight in ten. Such cells' Young's moduli average about a fifth under the measured ones, so the speeds are probably a tenth low.", "longitudinal_and_transverse_speeds_km_per_s": [4.96, 3.05], "at_300_k_w_per_m_k": 0.97, "at_high_temperature_w_per_m_k": 1.1}, "thermodynamics": {"method": "Our harmonic sums over the same r²SCAN+rVV10 modes of our DFT code, at constant volume.", "known_error": "They weren't checked against measurements. They leave out anharmonicity, expansion, the glass transition and the configurational entropy.", "heat_capacity_j_per_g_k": {"100 K": 0.277, "150 K": 0.425, "200 K": 0.554, "250 K": 0.665, "300 K": 0.76, "400 K": 0.91, "500 K": 1.02, "600 K": 1.09}, "vibrational_entropy_at_300_k_j_per_k_and_mole_of_atoms": 13.9, "zero_point_energy_mev_per_atom": 112.0}, "vibrations": {"method": "Our sums over the same harmonic r²SCAN+rVV10 modes and Allen–Feldman diffusivities of our DFT code, with the cells pooled. A participation ratio is 1 where all atoms share a mode's energy equally.", "known_error": "They weren't checked against measurements. In four cells of various glasses, VASP's wavenumbers agreed within about 5 cm⁻¹ (root mean square). So small a cell describes the lowest band poorly, and overstates a localised mode's participation ratio.", "columns": ["per cent of the modes", "their mean diffusivity in mm²/s", "per cent of the conductivity at 300 K", "their mean participation ratio at Γ", "per cent of the infrared intensity at Γ, by the Born charges of every cell"], "by_wavenumber_per_cm": {"0 to 100": [7.1, 0.784, 21.2, 0.45, 0.1], "100 to 200": [10.8, 0.622, 24.8, 0.45, 0.2], "200 to 300": [9.9, 0.54, 18.3, 0.45, 0.5], "300 to 400": [11.3, 0.411, 14.2, 0.45, 2.4], "400 to 500": [10.4, 0.331, 9.2, 0.45, 7.7], "500 to 600": [6.9, 0.238, 3.7, 0.36, 4.0], "600 to 700": [6.7, 0.25, 3.0, 0.26, 3.8], "700 to 800": [5.9, 0.293, 2.5, 0.31, 4.0], "800 to 900": [4.2, 0.135, 0.7, 0.2, 3.7], "900 to 1000": [4.9, 0.101, 0.4, 0.14, 11.1], "1000 to 1100": [6.2, 0.166, 0.7, 0.17, 21.2], "1100 to 1200": [6.2, 0.238, 0.7, 0.2, 16.3], "1200 to 1300": [3.1, 0.172, 0.2, 0.13, 6.6], "1300 to 1400": [4.0, 0.17, 0.2, 0.1, 10.4], "1400 to 1500": [2.1, 0.26, 0.1, 0.08, 7.1], "1500 to 1600": [0.4, 0.087, 0.0, 0.04, 1.0]}}, "dielectric_response": {"method": "Perturbation theory in r²SCAN+rVV10 by our DFT code, on a shifted 2×2×2 mesh, with the ions' part from the harmonic modes at Γ. One soft mode can dominate that part in a cell, so these are medians over every cell.", "known_error": "These weren't themselves checked against measurements. In 356 oxide cells both constants were a median 2% above those of a method in VASP, whose static constant erred by about 25% against measured oxides. That one was 1.6 to 1.8 times too high for five of nine films with much La or Zr, and only 0.4 to 0.6 of the four highest measured constants, those of Nb₂O₅, SrTa₂O₆, LaLuO₃ and a bismuth borate.", "electronic_dielectric_constant": 2.22, "static_dielectric_constant": 4.11, "mean_born_charges_e": {"B": 2.32, "O": -1.56, "P": 3.44, "Si": 3.31}}, "run_times": ["r²SCAN+rVV10 relaxation, perturbation theory with a field and Allen–Feldman sums in our DFT code, 6 runs (97 to 103 atoms): 334 to 535 s each on 16 vCPUs (AMD EPYC)."]}